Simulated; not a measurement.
{"formula": "Tl2SrV2O7", "space_group": "R32", "property": "effective masses", "method": {"name": "r²SCAN without spin–orbit coupling or phonons, as the bare bands' conductivity masses, averaged over each edge's carriers at 300 K", "program": "The DFT code and BoltzTraP2 26.3.1"}, "notes": ["A carrier's mass is the harmonic mean over directions.", "The distance to the next band is the least at one k-point, among the states within 0.1 eV of the edge.", "Spin–orbit coupling on its heavy atoms can change the masses markedly.", "Coordinates of k are in the reciprocal axes of the conventional cell.", "The remaining notes are on the crystal's structure and ground state.", "In our tests on thirteen oxides of pentavalent V, the gap in r²SCAN was from 13% narrower than the measured one to 30% wider, and more often wider."], "caution": "Some of these results are doubtful; see the notes after them.", "structure": {"cell": {"a": 5.689, "c": 23.204}, "sites": [["Tl", "6c", 0, 0, 0.202], ["Sr", "3a", 0, 0, 0], ["V", "6c", 0, 0, 0.4222], ["O", "3b", 0, 0, 0.5], ["O", "18f", 0.0136, 0.289, 0.5998]], "relaxed_in": "r²SCAN", "starting_structure": "a calculated one from the Alexandria database"}, "values": {"electron_mass_mₑ": 6.2, "electron_masses_by_direction_mₑ": {"in the ab plane": 6.1, "along c": 6.5}, "electron_density_of_states_mass_mₑ": 10, "effective_density_of_conduction_states_at_300_K_per_cm3": 8.5e+20, "conduction_bottom_at": "zone-boundary point k = (0.5, 0, 0.5)", "distance_to_the_next_conduction_band_eV": 0.0, "hole_mass_mₑ": 1.1, "hole_masses_by_direction_mₑ": {"in the ab plane": 0.77, "along c": 21}, "hole_density_of_states_mass_mₑ": 1.7, "effective_density_of_valence_states_at_300_K_per_cm3": 5.5e+19, "valence_top_at": "Γ", "distance_to_the_next_valence_band_eV": 1.08}, "ground_state": {"method": "r²SCAN", "program": "dft", "energy_above_hull_meV_per_atom": 40, "magnetic_order": "none"}, "notes_on_the_results": {"on_the_method": {"known_error": "We have no test on bands as narrow as its electrons', whose masses depend strongly on the functional, and whose real carriers often hop as small polarons, while in our tests the holes' masses of nine semiconductors were 13% off HSE06's."}}, "run_times": {"this_property": ["r²SCAN single point with band energies (12 atoms, 49 k-points, bands at 35 k-points): 21 s on 4 vCPUs (Intel Xeon).", "r²SCAN single point with band energies, 4 runs (12 atoms, 49 k-points): from 8 s to 40 s (both of those: bands at 320 k-points) on 16 vCPUs, summing to 71 s.", "BoltzTraP2, band interpolation and Boltzmann transport (12 atoms, 3 bands, 318 irreducible k-points): 5 s on 4 vCPUs (Intel Xeon).", "Together these used 21 vCPU-minutes."]}}